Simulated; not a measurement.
{"formula": "Fe5O4F8", "space_group": "Cmmm", "property": "relaxed structure and formation energy", "method": {"name": "r²SCAN+U (U = 2.5 eV on Fe)", "program": "dft", "known_error": "On oxides and halides with a U in our tests, it missed measured formation enthalpies by 0.03 eV per atom and volumes by 1% on average. Its competing phases and elements may have used any of our builds. Put on one zero, their energies agreed within 0.13 meV per atom in nine of ten, but about one magnetic run in fifty ended in another state."}, "notes": ["A learned potential took the relaxation's first steps, and DFT finished it. No distortion of lower symmetry was looked for, except any that an order of spins or orbitals brings, so the crystal may be unstable against one.", "The hull is built from a list of measured and predicted phases of these elements, in the same method. Most of those were relaxed by a learned potential and then loosely by DFT, which in a few left the potential's cell as it was.", "The energies of the metals with a U, and of O₂, F₂ and Cl₂, each have a shift that is fitted to measured formation enthalpies.", "In our tests on fluorides of Cr and Co, the method favoured the metal's higher valence by about 0.2 eV per metal atom, which bears on the energy above the hull.", "A label such as Fe1 counts that element's sites, in the structure's order.", "The formation energy is relative to Fe's fitted energy, O₂'s fitted energy and F₂'s fitted energy.", "The relaxed crystal is itself among the listed phases, one from the Materials Project.", "In our tests on five chlorides and bromides, the gap in r²SCAN with a U was up to 1.5 eV too narrow. We have tested no fluoride, whose gap may be several eV too narrow.", "r²SCAN+U can choose the wrong magnetic order, or give one to a crystal that really has none."], "caution": "Some of these results are doubtful; see the notes after them.", "values": {"formation_energy_eV_per_atom": -2.176, "energy_above_hull_meV_per_atom": 63, "band_gap_eV": 1.07, "gap_is_direct": false, "least_direct_gap_eV": 1.45, "density_g_per_cm3": 4.28, "volume_Å3_per_atom": 11.31, "magnetic_order": "ferrimagnetic", "kind_of_order_is_decided_in_this_method": false, "net_moment_μB_per_formula_unit": 4.0, "dimensions_of_bonding": 3, "is_polar": false, "nearest_neighbours_Å": {"Fe–O": 1.85, "Fe–F": 1.91}, "neighbours": {"Fe1": "4 O at 1.85 Å and 2 F at 2.12 Å [FeO₄F₂ octahedron, uneven bonds, angles 85 to 95°]", "Fe2": "2 O at 1.95 Å and 4 F (2 at 1.96 and 2 at 1.99 Å) [FeO₂F₄ octahedron, angles 78 to 101°]", "Fe3": "4 F (2 at 1.91 and 2 at 2.06 Å) and 2 O at 1.95 Å [FeF₄O₂ octahedron, angles 79 to 99°]", "O": "3 Fe (1 at 1.85 and 2 at 1.95 Å)", "F1": "2 Fe at 1.96 Å (102° apart)", "F2": "3 Fe (2 at 2.06 and 1 at 2.12 Å)", "F3": "2 Fe at 1.91 and 1.99 Å (141° apart)"}, "shortest_distances_of_other_pairs_Å": {"Fe–Fe": 2.87}, "lowest_mixture_of_other_formulas": [{"formula": "FeF3", "space_group": "R-3c", "share_of_atoms": 0.627, "formation_energy_eV_per_atom": -2.638, "structure_is_from": "the Materials Project"}, {"formula": "Fe2O3", "space_group": "R-3c", "share_of_atoms": 0.343, "formation_energy_eV_per_atom": -1.703, "structure_is_from": "the Materials Project"}, {"formula": "O2", "share_of_atoms": 0.029}], "energy_above_that_mixture_meV_per_atom": 63}, "structure": {"cell": {"a": 6.369, "b": 6.869, "c": 8.789}, "sites": [["Fe", "2a", 0, 0, 0], ["Fe", "4k", 0, 0, 0.327], ["Fe", "4l", 0, 0.5, 0.1804], ["O", "8o", 0.1958, 0, 0.156], ["F", "4h", 0.194, 0, 0.5], ["F", "4i", 0, 0.3091, 0], ["F", "8n", 0, 0.2889, 0.322]], "relaxed_in": "r²SCAN+U (U = 2.5 eV on Fe)", "before_relaxation": {"source": "a calculated one from the Materials Project", "space_group": "Cmmm", "cell": {"a": 6.397, "b": 6.823, "c": 8.937}, "sites": [["Fe", "2a", 0, 0, 0], ["Fe", "4k", 0, 0, 0.327], ["Fe", "4l", 0, 0.5, 0.1807], ["O", "8o", 0.1969, 0, 0.1544], ["F", "4h", 0.1938, 0, 0.5], ["F", "4i", 0, 0.292, 0], ["F", "8n", 0, 0.2913, 0.3253]]}}, "notes_on_the_results": {"notes": ["Through its 4 O and 2 F, Fe1 shares edges with 2 Fe, and corners with 8 Fe (Fe–O/F–Fe 130 to 139°). Through its 2 O and 4 F, Fe2 shares edges with 2 Fe, and corners with 4 Fe (Fe–O/F–Fe 123 to 141°). Through its 2 O and 4 F, Fe3 shares an edge with 1 Fe, and corners with 8 Fe (Fe–O/F–Fe 123 to 141°).", "Learned potentials relaxed some other structures of this formula and put them higher, and DFT didn't calculate them, so one may still be lower. The nearest is in space group F222, and is estimated to lie about 45 meV per atom higher.", "The magnetic order is undecided, since the lowest states are too close to rank with confidence.", "The gap depends on the order: in r²SCAN+U and on the same k-points, another state, with opposed spins and no net moment, has a gap that is 0.10 eV wider.", "Occupations of the d shells' natural orbitals, out of 1 for each spin, with U = 2.5 eV on Fe: Fe1, majority 0.99 × 4, 0.70 and minority 0.40, 0.20, 0.18 × 2, 0.13; Fe2, majority 1.00, 0.99 × 3, 0.98 and minority 0.27, 0.20, 0.09, 0.08, 0.07; Fe3, majority 0.99 × 4, 0.98 and minority 0.25, 0.17, 0.12, 0.11, 0.07.", "The electrons with a U may settle in several states, and this is the lowest that a search found in this cell.", "The band gap runs from the top of the valence bands at the zone-boundary point k = (0.5, 0.5, 0.5) in the minority spin to the bottom of the conduction bands at a point near k = (0.39, 0, 0.5) in the other. The least direct gap within one spin lies at a point near k = (0.56, 0, 0.5). Here k is in the reciprocal axes of the conventional cell."]}, "run_times": {"relaxation_and_ground_state": ["The learned potential PET-OMat, first guess at the structure, which DFT may not use (17 atoms): 7 s on 4 vCPUs (AMD EPYC).", "r²SCAN+U single point, 30 runs: from 9 s (17 atoms, 48 k-points, light settings) to 37 s (34 atoms, 24 k-points, spin-polarised, light settings) on 4 vCPUs (AMD EPYC), summing to 9.2 min.", "r²SCAN+U single point, 12 runs (spin-polarised): from 12 s (17 atoms, 192 k-points) to 22 s (34 atoms, 120 k-points) on 16 vCPUs (AMD EPYC), summing to 3.5 min.", "r²SCAN+U search for the lowest filling of the orbitals, 2 runs (17 atoms, 16 k-points, spin-polarised, light settings): 11 to 48 s each on 4 vCPUs (AMD EPYC).", "r²SCAN+U relaxation, 5 runs (spin-polarised): from 13 s (17 atoms, 48 k-points, 5 steps) to 20 s (34 atoms, 24 k-points, 6 steps) on 16 vCPUs (AMD EPYC), summing to 82 s.", "r²SCAN+U single point with band energies, 4 runs (17 atoms, 240 k-points, spin-polarised): from 14 s (bands at 35 k-points) to 23 s (bands at 74 k-points) on 16 vCPUs (AMD EPYC), summing to 72 s.", "Together these used 2.3 vCPU-hours."]}}